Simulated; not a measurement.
{"formula": "CH6CdCl3N3", "space_group": "Pnma", "property": "Bader charges", "method": {"name": "r²SCAN+rVV10, with Bader's analysis of the density", "program": "our DFT code", "known_error": "In our tests on over 100 crystals, our DFT code's and VASP's mean charges of an element differed by 0.01 e in the median, and by about 0.3 e at most, in perchlorates, where our DFT code's match a calculation with all the electrons."}, "notes": ["A Bader charge is not an oxidation state: in a salt it's usually smaller, and in an alloy it also counts how the atoms share the space.", "Our own script averages the atoms' charges, and gives any maximum of the density on a bond between two like atoms of a non-metal or metalloid to those atoms.", "The remaining notes are on the crystal's structure and ground state.", "The gap in r²SCAN+rVV10 is typically 20 to 30% too narrow, by our tests."], "caution": "The crystal's structure or ground state is in some doubt; see the notes after the results.", "values": {"mean_charges_e": {"Cd": 1.2, "C": 1.87, "N": -1.31, "H": 0.48, "Cl": -0.67}, "mean_basin_volumes_Å3": {"Cd": 15.6, "C": 4.5, "N": 18.2, "H": 3.2, "Cl": 32.2}}, "structure": {"cell": {"a": 6.535, "b": 8.145, "c": 15.323}, "sites": [["Cd", "4c", 0.0897, 0.25, 0.2498], ["C", "4c", 0.2451, 0.25, 0.5678], ["N", "4c", 0.1943, 0.25, 0.6519], ["N", "8d", 0.2712, 0.1087, 0.5259], ["H", "8d", 0.1896, 0.1446, 0.6867], ["H", "8d", 0.2421, 0.0007, 0.5563], ["H", "8d", 0.2057, 0.6057, 0.9606], ["Cl", "4c", 0.3401, 0.25, 0.1137], ["Cl", "8d", 0.1602, 0.5291, 0.815]], "relaxed_in": "r²SCAN+rVV10", "starting_structure": "a calculated one from the Alexandria database"}, "ground_state": {"method": "r²SCAN+rVV10", "program": "our DFT code", "energy_above_hull_meV_per_atom": 24, "magnetic_order": "none"}, "notes_on_the_results": {"notes": ["The basins leave out 7% of the cell, where the density is under 0.001 electrons per bohr³.", "The remaining notes are on the crystal's structure and ground state.", "The crystal's relaxation moved far from the starting structure."]}, "run_times": {"this_property": ["Our DFT code, r²SCAN+rVV10 single point with Bader charges (56 atoms, 48 k-points): 92 s on 16 vCPUs (Intel Xeon)."]}}